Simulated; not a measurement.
{"formula": "BiSeBr", "space_group": "Pnma", "property": "surface energy and band edges", "of": {"face": "(1 0 1)", "termination": "Br, with Br at 0.26 Å and Bi at 0.45 Å beneath it as cut"}, "method": {"name": "r²SCAN+rVV10 on a slab, with HSE06 for the band edges that are marked so", "program": "dft", "known_error": "In our tests on ten faces, ionisation energies were on average 0.4 eV off in HSE06 and 0.8 in r²SCAN, and up to 1.1 and 1.7 too low (MgO), and seven faces' affinities 0.3 and 0.4 eV off on average, and up to 0.9 and 1.2; the surface energy is untested."}, "notes": ["The band edges are the crystal's own, and leave out the face's states in the gap.", "Layers, chains or molecules can stay where the learned potential left them, with forces under the limit, so the outer atoms' moves are unsure.", "The cut breaks only long contacts, 7.3 Bi–Br (3.59 Å) per nm², for the two new faces together.", "The slab is bare and stoichiometric. A learned potential (PET-OMat) chose its cut and starting positions, from which r²SCAN+rVV10 relaxed it, with its middle held. A reconstruction may have been missed.", "The remaining notes are on the crystal's structure and ground state.", "Without spin–orbit coupling, the gap in r²SCAN+rVV10 of a compound of Pb, Bi or Po can be far wider than the real one, as it is in PbTe and Bi₂Te₃.", "With spin–orbit coupling a gap in r²SCAN+rVV10 is usually too narrow, so it needn't be nearer the real one than the gap without."], "values": {"surface_energy_J_per_m2": 0.23, "ionisation_energy_eV": 6.3, "electron_affinity_eV": 4.43, "ionisation_energy_hse06_eV": 6.51, "electron_affinity_hse06_eV": 4.31, "gap_at_face_eV": 1.73, "filled_surface_states_above_valence_top_eV": 0.14, "tensile_surface_stress_averaged_over_directions_N_per_m": -0.2, "outer_atoms_move_out_from_slab_middle_A": {"Br": 0.01}}, "structure": {"cell": {"a": 8.295, "b": 4.114, "c": 10.473}, "sites": [["Bi", "4c", 0.1305, 0.25, 0.1336], ["Se", "4c", 0.3191, 0.25, 0.4513], ["Br", "4c", 0.0204, 0.25, 0.6863]], "relaxed_in": "r²SCAN+rVV10", "starting_structure": "a calculated one from the Materials Project", "slab": {"atoms": 36, "thickness_A": 19.5, "surface_cell": {"a": 4.11, "b": 13.36, "gamma": 90.0}}}, "ground_state": {"method": "r²SCAN+rVV10", "program": "dft", "energy_above_hull_meV_per_atom": 0, "magnetic_order": "none"}, "notes_on_the_results": {"notes": ["The values leave out spin–orbit coupling, which takes the crystal's gap from 1.87 to 1.18 eV, and can move both band edges."]}, "run_times": {"this_property": ["The learned potential PET-OMat, first guess at the structure, which DFT may not use (12 atoms): 18 s on 4 vCPUs (AMD EPYC).", "The learned potential PET-OMat, screening and relaxations of candidate slabs, 3 runs (at most 128 atoms): from 38 s (1 face) to 10 min (14 faces) on 16 vCPUs (AMD EPYC), summing to 12 min.", "r²SCAN+rVV10 relaxation in a fixed cell, 5 runs (8 k-points, cell with vacuum): from 22 s (24 atoms, 2 steps) to 48 s (36 atoms, 4 steps) on 16 vCPUs, summing to 2.9 min.", "r²SCAN+rVV10 relaxation in a fixed cell (12 atoms, 8 k-points, cell with vacuum, 5 steps): 38 s on 4 vCPUs (Intel Xeon).", "r²SCAN+rVV10 single point, 9 runs: from 12 s (12 atoms, 30 k-points) to 47 s (24 atoms, 10 k-points, cell with vacuum) on 4 vCPUs (Intel Xeon), summing to 3.7 min.", "r²SCAN+rVV10 single point, 3 runs (10 k-points, cell with vacuum): from 18 s (24 atoms) to 28 s (36 atoms) on 16 vCPUs (Intel Xeon), summing to 71 s.", "r²SCAN+rVV10 single point with band energies, 3 runs (cell with vacuum): from 52 s (24 atoms, 15 k-points, bands at 26 k-points) to 55 s (36 atoms, 10 k-points, bands at 21 k-points) on 16 vCPUs (Intel Xeon), summing to 2.7 min.", "r²SCAN+rVV10 single point with band energies, 2 runs (12 atoms, bands at 1 k-point): 15 s (30 k-points) and 16 s (32 k-points) on 4 vCPUs (Intel Xeon).", "HSE06 single point with band energies (12 atoms, 32 k-points, bands at 3 k-points): 31 s on 16 vCPUs (AMD EPYC).", "HSE06 single point, 3 runs (cell with vacuum): from 20 s (12 atoms, 6 k-points) to 73 s (24 atoms, 6 k-points) on 16 vCPUs, summing to 2.0 min.", "Together these used 6.1 vCPU-hours.", "These runs were for 3 cuts of its faces together."]}}